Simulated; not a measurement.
{"formula": "C12H10Br4", "space_group": "P-1", "property": "relaxed structure and formation energy", "method": {"name": "r²SCAN+rVV10", "program": "dft", "known_error": "On molecular and organic crystals with hydrogen in our tests, none with a Hubbard U, it put 14 formation energies 0.1 eV per atom below their measured enthalpies, and made volumes 5% too small, on average. Its competing phases and elements may have used any of our builds. Put on one zero, their energies agreed within 0.13 meV per atom in nine of ten, but about one magnetic run in fifty ended in another state."}, "notes": ["The hull is built from a list of measured and predicted phases of these elements, in the same method. Most of those were relaxed by a learned potential and then loosely by DFT, which in a few left the potential's cell as it was.", "The formation energy leaves out zero-point energy, which matters with so much hydrogen.", "The cohesive energy is relative to free atoms, and not to free molecules.", "An organic compound can lie far above the hull and still keep, since its bonds change only over high barriers.", "The groups are judged by their atoms' distances, and leave out bonds to metals.", "A label such as C1 counts that element's sites, in the structure's order.", "The formation energy is relative to graphite, H₂ molecules and solid Br₂.", "Our list of phases has no other structure of this formula, so none was compared.", "In a crystal of molecules, the gap in r²SCAN+rVV10 was typically 35 to 45% narrower than by G₀W₀ in our tests."], "values": {"formation_energy_eV_per_atom": -0.006, "energy_above_hull_meV_per_atom": 149, "cohesive_energy_eV_per_atom": 4.69, "band_gap_eV": 3.65, "gap_is_direct": false, "least_direct_gap_eV": 3.71, "density_g_per_cm3": 2.49, "volume_Å3_per_atom": 12.13, "magnetic_order": "none", "covalent_groups_of_non_metals_per_formula_unit": {"C12H10Br4": 1}, "dimensions_of_bonding": 0, "is_polar": false, "nearest_neighbours_Å": {"C–H": 1.08, "C–C": 1.38, "C–Br": 1.96}, "neighbours": {"C1, C7, C8 and C10": "1 H at 1.08 to 1.09 Å and 2 C at 1.38 to 1.40 Å (C–C–C 119 to 121°)", "C2": "2 H at 1.09 Å (108° apart) and 2 C at 1.52 and 1.54 Å (C–C–C 107°)", "C3 and C9": "1 H at 1.09 Å and 3 C at 1.51 to 1.55 Å", "C4 and C5": "3 C at 1.38 to 1.52 Å", "C6 and C11": "1 H at 1.09 Å, 2 C at 1.52 to 1.56 Å (C–C–C 109 to 110°) and 1 Br at 1.96 to 1.99 Å", "C12": "2 C at 1.55 and 1.56 Å (109° apart) and 2 Br at 1.96 and 1.97 Å", "H1, H2, H3, H4, H5, H6, H7, H8, H9 and H10": "1 C at 1.08 to 1.09 Å", "Br1, Br2, Br3 and Br4": "1 C at 1.96 to 1.99 Å"}, "lowest_mixture_of_other_formulas": [{"formula": "C", "share_of_atoms": 0.404}, {"formula": "HBr", "space_group": "Cmc2_1", "share_of_atoms": 0.308, "formation_energy_eV_per_atom": -0.264, "structure_is_from": "the Materials Project"}, {"formula": "CH4", "space_group": "I-43m", "share_of_atoms": 0.288, "formation_energy_eV_per_atom": -0.258, "structure_is_from": "the Materials Project"}], "energy_above_that_mixture_meV_per_atom": 149}, "structure": {"cell": {"a": 6.866, "b": 8.389, "c": 11.774, "alpha": 94.15, "beta": 91.83, "gamma": 110.83}, "sites": [["C", "2i", 0.0074, 0.2395, 0.0314], ["C", "2i", 0.0342, 0.87, 0.6187], ["C", "2i", 0.0358, 0.6972, 0.6544], ["C", "2i", 0.0577, 0.3399, 0.2319], ["C", "2i", 0.0476, 0.7842, 0.8569], ["C", "2i", 0.0858, 0.9942, 0.726], ["C", "2i", 0.1684, 0.3893, 0.0092], ["C", "2i", 0.2178, 0.488, 0.2096], ["C", "2i", 0.2138, 0.939, 0.8155], ["C", "2i", 0.2731, 0.5121, 0.0978], ["C", "2i", 0.2612, 0.7085, 0.6817], ["C", "2i", 0.377, 0.8745, 0.7609], ["H", "2i", 0.0411, 0.4065, 0.4115], ["H", "2i", 0.056, 0.007, 0.235], ["H", "2i", 0.0767, 0.8556, 0.0377], ["H", "2i", 0.1183, 0.1445, 0.4198], ["H", "2i", 0.1496, 0.9159, 0.5553], ["H", "2i", 0.2103, 0.4108, 0.9221], ["H", "2i", 0.2569, 0.5998, 0.7277], ["H", "2i", 0.2989, 0.5839, 0.2785], ["H", "2i", 0.2879, 0.0395, 0.8837], ["H", "2i", 0.3976, 0.6281, 0.0796], ["Br", "2i", 0.2014, 0.2363, 0.6887], ["Br", "2i", 0.4041, 0.674, 0.5458], ["Br", "2i", 0.4185, 0.944, 0.3143], ["Br", "2i", 0.4634, 0.1842, 0.117]], "relaxed_in": "r²SCAN+rVV10", "before_relaxation": {"source": "a measured one from the Crystallography Open Database", "space_group": "P-1", "cell": {"a": 6.953, "b": 8.432, "c": 11.967, "alpha": 94.71, "beta": 91.26, "gamma": 110.89}, "sites": [["C", "2i", 0.0003, 0.2329, 0.0325], ["C", "2i", 0.0356, 0.8639, 0.6222], ["C", "2i", 0.0393, 0.6937, 0.6582], ["C", "2i", 0.0508, 0.3403, 0.2285], ["C", "2i", 0.054, 0.7863, 0.8576], ["C", "2i", 0.0907, 0.9919, 0.7267], ["C", "2i", 0.1607, 0.3804, 0.0087], ["C", "2i", 0.2101, 0.4857, 0.204], ["C", "2i", 0.2185, 0.9386, 0.8143], ["C", "2i", 0.2642, 0.5045, 0.0937], ["C", "2i", 0.2635, 0.7064, 0.6817], ["C", "2i", 0.3784, 0.8726, 0.7598], ["H", "2i", 0.034, 0.4027, 0.3999], ["H", "2i", 0.0428, 0.0198, 0.2388], ["H", "2i", 0.0704, 0.8528, 0.026], ["H", "2i", 0.1031, 0.1516, 0.4098], ["H", "2i", 0.1367, 0.9055, 0.5645], ["H", "2i", 0.1988, 0.3953, 0.9334], ["H", "2i", 0.2562, 0.6092, 0.7261], ["H", "2i", 0.2816, 0.5716, 0.2622], ["H", "2i", 0.2836, 0.0321, 0.8756], ["H", "2i", 0.3735, 0.6038, 0.0765], ["Br", "2i", 0.2072, 0.2288, 0.6872], ["Br", "2i", 0.3978, 0.6762, 0.5449], ["Br", "2i", 0.4173, 0.9488, 0.3129], ["Br", "2i", 0.467, 0.1859, 0.1213]]}}, "measured": ["Measured at 173 K: a = 6.953 Å, b = 8.432 Å, c = 11.967 Å, α = 94.71°, β = 91.26° and γ = 110.89° (Acta Crystallographica C, 2013; COD 2018822). The relaxed volume is 3.3% smaller. In the measured cell, the relaxed fractional coordinates put every atom but H within 0.09 Å of its measured place, and every H within 0.23 Å. A measured place of H is often rough, above all where it was found with X-rays, which hardly see H and put it too near the atom that it is bonded to."], "notes_on_the_results": {"notes": ["DFT reaches this structure both by itself and after a learned potential has taken the relaxation's first steps. No distortion of lower symmetry was looked for, except any that an order of spins or orbitals brings, so the crystal may be unstable against one.", "The strongest bonds, judged by their lengths, form separate C₁₂H₁₀Br₄ groups, and the shortest contact between those is H–H at 2.60 Å. Between atoms other than H it is C–Br at 3.36 Å.", "No moments survive from a start with parallel spins.", "The band gap is indirect, from the zone-boundary point k = (0, 0.5, 0) to a point near k = (−0.33, 0.3, 0.33). The least direct gap lies at the zone-boundary point k = (0, 0, 0.5). Here k is in the reciprocal axes of the conventional cell."]}, "run_times": {"relaxation_and_ground_state": ["The learned potential PET-MAD, first guess at the structure, which DFT may not use (52 atoms): 44 s on 4 vCPUs (AMD EPYC).", "r²SCAN+rVV10 single point, 2 runs (52 atoms, 18 k-points, spin-polarised): 18 s each on 16 vCPUs.", "r²SCAN+rVV10 relaxation, 3 runs (52 atoms): from 21 s (12 k-points, 9 steps) to 31 s (80 k-points, 2 steps) on 16 vCPUs, summing to 74 s.", "r²SCAN+rVV10 single point with band energies, 2 runs (52 atoms, 18 k-points): 18 s (bands at 95 k-points) and 26 s (bands at 88 k-points) on 16 vCPUs (AMD EPYC).", "Together these used 44 vCPU-minutes."]}}